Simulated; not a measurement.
{"formula": "Ga2HfBr6", "space_group": "P-31m", "property": "effective masses", "method": {"name": "r²SCAN+rVV10 without spin–orbit coupling or phonons, as the bare bands' conductivity masses, averaged over each edge's carriers at 300 K", "program": "The DFT code and BoltzTraP2 26.3.1"}, "notes": ["A carrier's mass is the harmonic mean over directions.", "The distance to the next band is the least at one k-point, among the states within 0.1 eV of the edge.", "Coordinates of k are in the reciprocal axes of the conventional cell.", "The remaining notes are on the crystal's structure and ground state.", "The gap of a halide in r²SCAN+rVV10 is typically 25 to 35% too narrow, by our tests."], "caution": "Some of these results are doubtful; see the notes after them.", "values": {"electron_mass_mₑ": 5.0, "electron_masses_by_direction_mₑ": {"in the ab plane": 5.6, "along c": 4.1}, "electron_density_of_states_mass_mₑ": 8.7, "effective_density_of_conduction_states_at_300_K_per_cm3": 6.5e+20, "conduction_bottom_at": "near k = (0.67, −0.33, 0.02)", "distance_to_the_next_conduction_band_eV": 0.0, "hole_mass_mₑ": 0.57, "hole_masses_by_direction_mₑ": {"in the ab plane": 0.42, "along c": 2.0}, "hole_density_of_states_mass_mₑ": 0.69, "effective_density_of_valence_states_at_300_K_per_cm3": 1.4e+19, "valence_top_at": "A", "distance_to_the_next_valence_band_eV": 0.83}, "structure": {"cell": {"a": 7.384, "c": 6.207}, "sites": [["Ga", "2c", "1/3", "2/3", 0], ["Hf", "1a", 0, 0, 0], ["Br", "6k", 0.289, 0, 0.2443]], "relaxed_in": "r²SCAN+rVV10", "starting_structure": "a calculated one, made by putting other elements into a structure from the Materials Project or the Crystallography Open Database and relaxing it with the learned potential PET-OMat"}, "ground_state": {"method": "r²SCAN+rVV10", "program": "dft", "energy_above_hull_meV_per_atom": 54, "magnetic_order": "none"}, "notes_on_the_results": {"notes": ["The remaining notes are on the crystal's structure and ground state.", "Another structure of this formula, one from Alexandria in space group P2_1/c, lies 31 meV per atom below the crystal."], "on_the_method": {"known_error": "We have no test on bands as narrow as its electrons', whose masses depend strongly on the functional, and whose real carriers often hop as small polarons, while in our tests the holes' masses of nine semiconductors were 13% off HSE06's."}}, "run_times": {"this_property": ["r²SCAN+rVV10 single point with band energies, 2 runs (9 atoms, 36 k-points): 7 s (bands at 1 k-point) and 12 s (bands at 37 k-points) on 4 vCPUs (Intel Xeon).", "r²SCAN+rVV10 single point with band energies, 4 runs (9 atoms, 36 k-points): from 9 s (bands at 249 k-points) to 11 s (bands at 320 k-points) on 16 vCPUs (AMD EPYC), summing to 41 s.", "BoltzTraP2, band interpolation and Boltzmann transport (9 atoms, 4 bands, 473 irreducible k-points): 6 s on 4 vCPUs (AMD EPYC).", "Together these used 13 vCPU-minutes."]}}